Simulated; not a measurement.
{"material": "amorphous SiO₂/largely crystalline HfO₂ with an oxide layer of 50% Na and 50% Nb", "family": "dipole layers between amorphous silica and largely crystalline hafnia", "design": {"dopant": "Na", "codopant": "Nb", "share": 50}, "added_cations_1e14_per_cm2": {"Na": 3.63, "Nb": 3.63}, "method": "Learned potentials made this structure. NEP89 quenched the two films, and PET-MAD relaxed them, and then, with every mass set to 25 u, melted the middle of the stack at 5000 K, held it at 3200 K for 4.5 ps, cooled it to 1400 K in 9 ps and then to 100 K, and relaxed it. r²SCAN at 500 eV (PAW, Γ point, dipole correction) then relaxed it for up to 12 steps, towards 0.12 eV/Å. Atoms tagged 0 stayed where the potentials put them, and those tagged 2 moved as one body. The undoped stacks' and crystalline oxides' values were calculated beforehand in the DFT code, with the same PAW files. A threshold shift is the vacuum step of a blank, which is the same stack with a layer of HfO₂, less this stack's.", "check_against_measurements": "This method missed its check: for six elements, differences between mean shifts were 0.32 V off, where 0.25 was allowed and predicting no change gives 0.44. That supports a large change's direction, and not its size. The other quantities are unchecked. No measured shift was compared for Na. No measured shift was compared for Nb.", "limits": "There is no silicon channel, gate metal or fixed charge, and the layer was put at the interface by hand. The potentials have no explicit long-range electrostatics. PET-MAD's energies favour large dipoles more than r²SCAN's do, so it probably exaggerates differences between layers. The slab's free faces can set its gap. The melt's height is fixed by an assumed volume for each oxide, which the added thickness mostly repeats.", "note": "This is one small glass. Its step scatters from glass to glass by 0.6 to 1.2 V, depending on the layer, so only the mean of many is a prediction. A state's shares are as the DFT code divides it among the atoms, and another division would give other shares.", "zero_of_the_shifts": "The blank only adds HfO₂ to HfO₂, which should shift nothing, yet its vacuum step lies 0.26 ± 0.05 V from that of the stack with no layer, for an unknown cause. So the zero of these shifts is unsure by about that much, and those from the blank were mostly more negative than the measured ones.", "threshold_shift_of_all_cells_V": {"mean": -1.181, "standard_error": 0.086, "cells": 126, "mean_from_the_stack_with_no_layer": -0.92}, "r2SCAN": {"vacuum_step_hafnia_less_silica_eV": -0.001, "slab_gap_eV": 3.378, "highest_filled_state_shares": {"Si": 0.0, "O": 0.96, "Hf": 0.04, "Nb": 0.0, "Na": 0.0}, "lowest_empty_state_shares": {"Si": 0.02, "O": 0.32, "Hf": 0.03, "Nb": 0.63, "Na": 0.0}, "threshold_shift_V": -0.395, "largest_force_left_eV_per_angstrom": 0.116, "dopants": {"Na": {"effective_coordination_number": 4.93, "oxygen_bond_angstrom": 2.406, "share_of_its_oxygens_on_Si": 0.47, "share_of_its_oxygens_on_Hf": 0.59}, "Nb": {"effective_coordination_number": 4.73, "oxygen_bond_angstrom": 1.927, "share_of_its_oxygens_on_Si": 0.53, "share_of_its_oxygens_on_Hf": 0.37}}, "Si_O_Si_bridges": 42, "oxygens_on_one_Si": 12, "O_O_bonds": 0}, "structure_from_the_learned_potentials": {"cell_angstrom": [10.5, 10.5, 30.0], "elements": "Si O O Si Si Si Si O O Si Si O Si O O O O O O Si O O Si O O O O Si O Si O Si O O O O O O Si O O O Si O Si O Si Si O Si O Si Si O O Si O O O O O O O Si O Si O O O O O O O O O O Hf O O O O O O Hf Hf O Hf Hf Hf Hf O Hf O O Hf Hf Hf O O O O O O Hf Hf O O O O O O O Hf O O Hf O O O O O Hf O Hf O O O O O O O Hf O Hf O Hf Hf O O O Hf O Hf Hf O O O Nb O Na O Na O O Nb Nb O Na O O Nb O O Na", "tags": "11100111110010101000110110011010100010101011100001110010100110110111010111121121121111111211121121112122112111212211122121112212122112112111221111111111111111111111", "positions_angstrom": [[10.09, 10.262, 13.96], [4.759, 5.294, 10.291], [0.838, 3.807, 15.331], [3.596, 3.694, 6.638], [5.059, 10.08, 8.458], [3.616, 7.981, 15.216], [2.483, 6.765, 11.63], [1.078, 8.407, 20.176], [7.979, 2.338, 12.506], [3.426, 9.469, 11.097], [6.963, 6.134, 8.226], [6.933, 4.547, 8.516], [0.654, 0.233, 11.018], [4.485, 0.013, 5.248], [0.992, 6.26, 14.5], [4.47, 0.942, 7.762], [6.474, 0.989, 15.824], [0.477, 1.61, 7.905], [4.698, 9.013, 7.31], [1.615, 8.083, 7.097], [8.527, 10.462, 14.219], [10.191, 5.807, 9.377], [4.222, 6.594, 6.591], [8.793, 4.873, 13.05], [8.481, 3.744, 10.44], [10.227, 4.294, 7.247], [6.672, 10.283, 8.625], [4.594, 10.341, 13.822], [0.844, 4.276, 11.496], [5.058, 1.201, 6.245], [6.687, 4.744, 11.884], [3.952, 9.093, 5.847], [10.114, 0.08, 9.776], [4.401, 7.62, 5.31], [2.312, 8.982, 5.888], [0.42, 6.954, 7.025], [3.607, 7.88, 11.317], [8.428, 6.353, 7.523], [4.457, 3.756, 9.773], [5.656, 6.439, 7.334], [1.927, 9.813, 10.628], [4.059, 3.789, 8.186], [1.971, 3.064, 11.667], [3.331, 3.166, 10.771], [7.304, 3.287, 9.404], [4.502, 2.638, 5.794], [7.608, 0.792, 7.726], [0.862, 3.185, 7.722], [8.03, 2.126, 8.597], [6.019, 6.019, 11.008], [2.368, 3.186, 13.23], [0.927, 5.029, 10.066], [9.959, 5.845, 7.764], [2.048, 3.235, 6.622], [8.237, 7.519, 13.824], [10.395, 0.1, 8.159], [6.835, 6.75, 9.765], [1.39, 3.783, 9.149], [3.802, 5.15, 5.99], [4.468, 9.842, 9.92], [9.27, 1.216, 17.262], [8.996, 0.065, 7.297], [1.127, 7.513, 12.192], [1.088, 7.71, 13.798], [0.916, 9.347, 7.898], [8.097, 3.834, 12.004], [5.828, 2.854, 9.974], [3.689, 10.242, 12.48], [6.688, 1.162, 6.41], [2.101, 6.12, 10.204], [2.917, 7.122, 7.506], [6.074, 6.999, 12.307], [3.83, 10.466, 20.65], [1.415, 3.591, 20.101], [1.325, 0.945, 20.436], [6.77, 0.309, 24.752], [7.443, 5.239, 17.452], [3.543, 3.96, 15.566], [8.7, 6.086, 23.112], [0.363, 0.914, 14.846], [7.228, 4.242, 19.233], [9.964, 4.045, 22.371], [6.33, 3.305, 17.186], [5.134, 3.706, 18.932], [2.629, 1.94, 18.922], [3.735, 7.831, 21.314], [7.857, 2.253, 18.533], [5.133, 6.968, 20.101], [0.152, 2.4, 21.368], [5.298, 5.886, 23.622], [9.157, 7.543, 21.018], [5.588, 2.422, 21.897], [8.471, 6.893, 17.859], [3.611, 9.477, 23.58], [6.0, 10.226, 19.972], [10.362, 5.974, 21.784], [7.637, 7.664, 22.406], [3.227, 6.977, 19.054], [9.271, 3.979, 17.455], [0.992, 2.352, 17.748], [6.683, 4.887, 24.596], [3.137, 4.096, 18.215], [0.403, 7.586, 22.876], [5.53, 9.928, 23.562], [4.897, 2.42, 15.86], [4.317, 1.824, 17.848], [7.444, 2.752, 22.662], [6.643, 8.444, 20.725], [10.402, 5.788, 19.696], [6.169, 6.235, 21.83], [2.022, 2.549, 22.497], [4.434, 5.058, 20.318], [2.775, 0.62, 22.324], [6.096, 7.956, 23.732], [10.277, 9.078, 17.609], [2.884, 8.948, 19.43], [5.458, 5.81, 18.061], [6.416, 0.341, 21.945], [4.656, 4.172, 22.599], [9.431, 2.098, 19.772], [3.544, 6.617, 24.124], [2.946, 4.181, 21.491], [4.855, 8.904, 14.648], [9.824, 7.796, 19.074], [8.579, 9.343, 23.023], [9.923, 0.877, 22.467], [6.238, 2.086, 19.975], [8.935, 2.473, 24.701], [10.482, 8.735, 14.404], [1.871, 5.712, 22.089], [4.491, 1.363, 23.148], [0.619, 4.444, 18.336], [3.701, 6.346, 15.223], [8.212, 1.001, 23.582], [3.985, 0.863, 14.913], [10.231, 9.343, 21.788], [8.337, 4.128, 23.797], [9.435, 9.783, 19.934], [7.143, 0.312, 18.505], [3.913, 2.602, 20.484], [2.494, 7.744, 22.88], [1.489, 9.676, 22.628], [3.368, 6.023, 17.332], [0.05, 0.317, 18.597], [2.969, 5.707, 12.748], [8.686, 2.665, 15.051], [5.977, 2.974, 14.253], [7.202, 1.544, 14.157], [2.454, 8.463, 14.217], [7.331, 9.086, 12.4], [7.045, 5.608, 15.448], [8.061, 9.876, 16.544], [1.341, 5.903, 17.275], [6.044, 0.258, 13.218], [7.346, 6.04, 13.662], [10.244, 2.401, 15.9], [3.391, 8.177, 16.797], [9.982, 7.103, 16.012], [4.932, 8.866, 18.939], [2.15, 10.493, 18.28], [2.345, 4.734, 14.364], [10.4, 10.289, 12.37], [1.199, 1.719, 11.275], [4.76, 10.061, 16.924]]}, "structure_after_r2SCAN": {"cell_angstrom": [10.5, 10.5, 30.0], "elements": "Si O O Si Si Si Si O O Si Si O Si O O O O O O Si O O Si O O O O Si O Si O Si O O O O O O Si O O O Si O Si O Si Si O Si O Si Si O O Si O O O O O O O Si O Si O O O O O O O O O O Hf O O O O O O Hf Hf O Hf Hf Hf Hf O Hf O O Hf Hf Hf O O O O O O Hf Hf O O O O O O O Hf O O Hf O O O O O Hf O Hf O O O O O O O Hf O Hf O Hf Hf O O O Hf O Hf Hf O O O Nb O Na O Na O O Nb Nb O Na O O Nb O O Na", "tags": "11100111110010101000110110011010100010101011100001110010100110110111010111121121121111111211121121112122112111212211122121112212122112112111221111111111111111111111", "positions_angstrom": [[10.147, 10.28, 13.999], [4.79, 5.296, 10.306], [0.909, 3.824, 15.392], [3.596, 3.694, 6.638], [5.059, 10.08, 8.458], [3.668, 7.984, 15.199], [2.499, 6.759, 11.644], [1.125, 8.439, 20.23], [7.997, 2.298, 12.488], [3.446, 9.47, 11.117], [6.963, 6.134, 8.226], [6.933, 4.547, 8.516], [0.675, 0.244, 11.033], [4.485, 0.013, 5.248], [1.032, 6.268, 14.526], [4.47, 0.942, 7.762], [6.532, 0.995, 15.857], [0.477, 1.61, 7.905], [4.698, 9.013, 7.31], [1.615, 8.083, 7.097], [8.579, 10.457, 14.259], [10.205, 5.815, 9.374], [4.222, 6.594, 6.591], [8.834, 4.802, 13.07], [8.495, 3.737, 10.434], [10.227, 4.294, 7.247], [6.672, 10.283, 8.625], [4.654, 10.355, 13.824], [0.849, 4.282, 11.493], [5.058, 1.201, 6.245], [6.728, 4.734, 11.887], [3.952, 9.093, 5.847], [10.139, 0.081, 9.782], [4.401, 7.62, 5.31], [2.312, 8.982, 5.888], [0.42, 6.954, 7.025], [3.621, 7.88, 11.342], [8.428, 6.353, 7.523], [4.468, 3.766, 9.777], [5.656, 6.439, 7.334], [1.944, 9.814, 10.658], [4.059, 3.789, 8.186], [1.981, 3.077, 11.676], [3.337, 3.185, 10.773], [7.308, 3.288, 9.409], [4.502, 2.638, 5.794], [7.608, 0.792, 7.726], [0.862, 3.185, 7.722], [8.03, 2.126, 8.597], [6.055, 6.016, 11.025], [2.365, 3.193, 13.241], [0.941, 5.034, 10.064], [9.959, 5.845, 7.764], [2.048, 3.235, 6.622], [8.359, 7.449, 13.796], [10.395, 0.1, 8.159], [6.851, 6.747, 9.764], [1.39, 3.783, 9.149], [3.802, 5.15, 5.99], [4.464, 9.829, 9.911], [9.318, 1.265, 17.314], [8.996, 0.065, 7.297], [1.137, 7.499, 12.208], [1.123, 7.711, 13.813], [0.916, 9.347, 7.898], [8.124, 3.801, 12.005], [5.832, 2.854, 9.972], [3.744, 10.26, 12.481], [6.688, 1.162, 6.41], [2.118, 6.121, 10.209], [2.917, 7.122, 7.506], [6.132, 6.989, 12.325], [3.882, 10.52, 20.72], [1.472, 3.644, 20.148], [1.378, 1.004, 20.499], [6.816, 0.365, 24.805], [7.496, 5.287, 17.476], [3.608, 3.953, 15.568], [8.746, 6.141, 23.165], [0.417, 0.919, 14.901], [7.271, 4.295, 19.26], [10.01, 4.101, 22.424], [6.386, 3.334, 17.216], [5.182, 3.768, 18.975], [2.68, 1.992, 18.972], [3.779, 7.887, 21.354], [7.906, 2.306, 18.588], [5.183, 7.017, 20.149], [0.194, 2.456, 21.421], [5.344, 5.941, 23.675], [9.202, 7.596, 21.078], [5.63, 2.481, 21.951], [8.519, 6.935, 17.908], [3.657, 9.533, 23.633], [6.056, 10.277, 20.025], [10.407, 6.029, 21.845], [7.683, 7.719, 22.459], [3.291, 7.048, 19.073], [9.328, 4.027, 17.481], [1.039, 2.386, 17.803], [6.728, 4.943, 24.649], [3.182, 4.149, 18.25], [0.448, 7.642, 22.929], [5.576, 9.984, 23.615], [4.962, 2.435, 15.903], [4.361, 1.873, 17.886], [7.49, 2.808, 22.715], [6.692, 8.492, 20.768], [10.459, 5.841, 19.741], [6.206, 6.293, 21.878], [2.068, 2.604, 22.55], [4.474, 5.112, 20.357], [2.82, 0.676, 22.378], [6.142, 8.012, 23.785], [10.326, 9.121, 17.669], [2.936, 9.001, 19.523], [5.507, 5.85, 18.085], [6.462, 0.397, 21.998], [4.702, 4.228, 22.652], [9.481, 2.162, 19.827], [3.59, 6.673, 24.177], [2.985, 4.23, 21.557], [4.903, 8.902, 14.617], [9.868, 7.841, 19.137], [8.625, 9.399, 23.076], [9.969, 0.933, 22.52], [6.294, 2.155, 20.026], [8.981, 2.528, 24.754], [10.539, 8.751, 14.432], [1.917, 5.767, 22.142], [4.537, 1.419, 23.201], [0.671, 4.489, 18.382], [3.724, 6.345, 15.233], [8.258, 1.057, 23.636], [4.059, 0.88, 14.923], [10.277, 9.402, 21.853], [8.383, 4.184, 23.85], [9.5, 9.833, 19.992], [7.207, 0.352, 18.565], [3.958, 2.658, 20.535], [2.54, 7.8, 22.933], [1.535, 9.731, 22.681], [3.411, 6.08, 17.369], [0.108, 0.361, 18.649], [2.992, 5.695, 12.75], [8.756, 2.665, 15.057], [6.05, 2.997, 14.295], [7.259, 1.56, 14.191], [2.501, 8.455, 14.199], [7.437, 9.084, 12.492], [7.117, 5.634, 15.472], [8.111, 9.906, 16.614], [1.384, 5.956, 17.317], [6.107, 0.276, 13.235], [7.407, 6.008, 13.67], [10.299, 2.422, 15.945], [3.464, 8.21, 16.775], [10.066, 7.13, 16.08], [4.974, 8.938, 18.988], [2.202, 10.533, 18.357], [2.386, 4.738, 14.392], [10.436, 10.319, 12.401], [1.218, 1.732, 11.264], [4.793, 10.077, 16.955]]}, "run_times": ["melt and quench of 2 cells with the learned potential PET-MAD, 64 runs (164 atoms): 2,143 to 8,063 s each on 4 vCPUs (AMD EPYC, Intel Xeon).", "r²SCAN relaxation, 127 runs (164 atoms): 98 to 1,112 s each on 16 vCPUs (AMD EPYC, Intel Xeon).", "HSE06 single point, 3 runs (164 atoms): 463 to 929 s each on 16 vCPUs (AMD EPYC, Intel Xeon)."]}